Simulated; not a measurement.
{"series": "Responses to fields and strains: AlN with 8 X on cation sites and 8 Si on cation sites, in a cell of 48 formula units, as a film at 0% strain", "what_changes": "the element X", "about": "These values are gathered from the members' own records, and the series may have further members that aren't given here. A pair of members is compared in the methods that have both. The methods disagree on it if two put it in opposite orders, each by more than any stated margin, and it's otherwise too close to tell if one is within that margin. Signs are counted likewise. A percentage is null where the mean size is within the margin. Agreement between methods doesn't show that they're right.", "quantities": [{"quantity": "the wurtzite phase's static permittivity along c", "methods_and_checks": ["DFT, for one domain at 0 K, from structures that the learned potential PET-MAD proposed. Each functional has its own relaxations. Against measurements, the static permittivity of stress-free cells in r²SCAN+rVV10 had errors of −35 to +15% (9 values) in AlN and its alloys."], "members": [{"member": "Mg", "r²SCAN+rVV10": 9.37, "r²SCAN": 9.41, "PBEsol": 10.06, "LDA": 9.78}, {"member": "Ca", "r²SCAN+rVV10": 10.88, "r²SCAN": 11.26, "PBEsol": 11.5, "LDA": 11.08}, {"member": "Zn", "r²SCAN+rVV10": 9.68, "r²SCAN": 9.73, "PBEsol": 10.36, "LDA": 10.05}], "agreement": {"margin": 0.05, "all methods": {"on_each_member's_sign": {"agree": 3, "disagree": 0}, "on_each_pair's_order": {"agree": 3, "disagree": 0}}, "r²SCAN against r²SCAN+rVV10": {"on_each_member's_sign": {"agree": 3, "disagree": 0}, "on_each_pair's_order": {"agree": 3, "disagree": 0}, "mean_difference": 0.157, "mean_absolute_difference_as_percent_of_the_mean_size": 1.6, "mean_absolute_difference_in_changes_between_members_as_percent_of_their_mean_size": 22.5}, "PBEsol against r²SCAN+rVV10": {"on_each_member's_sign": {"agree": 3, "disagree": 0}, "on_each_pair's_order": {"agree": 3, "disagree": 0}, "mean_difference": 0.663, "mean_absolute_difference_as_percent_of_the_mean_size": 6.6, "mean_absolute_difference_in_changes_between_members_as_percent_of_their_mean_size": 4.6}, "LDA against r²SCAN+rVV10": {"on_each_member's_sign": {"agree": 3, "disagree": 0}, "on_each_pair's_order": {"agree": 3, "disagree": 0}, "mean_difference": 0.327, "mean_absolute_difference_as_percent_of_the_mean_size": 3.3, "mean_absolute_difference_in_changes_between_members_as_percent_of_their_mean_size": 13.9}}}, {"quantity": "the wurtzite phase's e33, in C/m²", "methods_and_checks": ["DFT, for one domain at 0 K, from structures that the learned potential PET-MAD proposed. Each functional has its own relaxations. Against measurements, the constants e of stress-free cells in r²SCAN+rVV10 had errors of −13 to +24% (14 values) in AlN and its alloys."], "members": [{"member": "Mg", "r²SCAN+rVV10": 1.45, "r²SCAN": 1.39, "PBEsol": 1.51, "LDA": 1.59}, {"member": "Ca", "r²SCAN+rVV10": 1.04, "r²SCAN": 0.86, "PBEsol": 1.19, "LDA": 1.33}, {"member": "Zn", "r²SCAN+rVV10": 1.19, "r²SCAN": 1.14, "PBEsol": 1.26, "LDA": 1.33}], "agreement": {"margin": 0.015, "all methods": {"on_each_member's_sign": {"agree": 3, "disagree": 0}, "on_each_pair's_order": {"agree": 2, "disagree": 0, "too_close_to_tell": 1}}, "r²SCAN against r²SCAN+rVV10": {"on_each_member's_sign": {"agree": 3, "disagree": 0}, "on_each_pair's_order": {"agree": 3, "disagree": 0}, "mean_difference": -0.0967, "mean_absolute_difference_as_percent_of_the_mean_size": 7.9, "mean_absolute_difference_in_changes_between_members_as_percent_of_their_mean_size": 31.7}, "PBEsol against r²SCAN+rVV10": {"on_each_member's_sign": {"agree": 3, "disagree": 0}, "on_each_pair's_order": {"agree": 3, "disagree": 0}, "mean_difference": 0.0933, "mean_absolute_difference_as_percent_of_the_mean_size": 7.6, "mean_absolute_difference_in_changes_between_members_as_percent_of_their_mean_size": 22.0}, "LDA against r²SCAN+rVV10": {"on_each_member's_sign": {"agree": 3, "disagree": 0}, "on_each_pair's_order": {"agree": 2, "disagree": 0, "too_close_to_tell": 1}, "mean_difference": 0.19, "mean_absolute_difference_as_percent_of_the_mean_size": 15.5, "mean_absolute_difference_in_changes_between_members_as_percent_of_their_mean_size": 36.6}}}, {"quantity": "the wurtzite phase's d33 with its plane clamped, in pm/V", "methods_and_checks": ["DFT, for one domain at 0 K, from structures that the learned potential PET-MAD proposed. Each functional has its own relaxations. Against measurements, the constants d of stress-free cells in r²SCAN+rVV10 had errors of −22 to +28% (9 values) in AlN and its alloys."], "members": [{"member": "Mg", "r²SCAN+rVV10": 4.16, "r²SCAN": 4.01, "PBEsol": 4.72, "LDA": 4.71}, {"member": "Ca", "r²SCAN+rVV10": 3.5, "r²SCAN": 2.95, "PBEsol": 4.31, "LDA": 4.54}, {"member": "Zn", "r²SCAN+rVV10": 3.07, "r²SCAN": 2.95, "PBEsol": 3.49, "LDA": 3.47}], "agreement": {"margin": 0.05, "all methods": {"on_each_member's_sign": {"agree": 3, "disagree": 0}, "on_each_pair's_order": {"agree": 2, "disagree": 0, "too_close_to_tell": 1}}, "r²SCAN against r²SCAN+rVV10": {"on_each_member's_sign": {"agree": 3, "disagree": 0}, "on_each_pair's_order": {"agree": 2, "disagree": 0, "too_close_to_tell": 1}, "mean_difference": -0.273, "mean_absolute_difference_as_percent_of_the_mean_size": 7.6, "mean_absolute_difference_in_changes_between_members_as_percent_of_their_mean_size": 39.4}, "PBEsol against r²SCAN+rVV10": {"on_each_member's_sign": {"agree": 3, "disagree": 0}, "on_each_pair's_order": {"agree": 3, "disagree": 0}, "mean_difference": 0.597, "mean_absolute_difference_as_percent_of_the_mean_size": 16.7, "mean_absolute_difference_in_changes_between_members_as_percent_of_their_mean_size": 35.8}, "LDA against r²SCAN+rVV10": {"on_each_member's_sign": {"agree": 3, "disagree": 0}, "on_each_pair's_order": {"agree": 3, "disagree": 0}, "mean_difference": 0.663, "mean_absolute_difference_as_percent_of_the_mean_size": 18.5, "mean_absolute_difference_in_changes_between_members_as_percent_of_their_mean_size": 58.7}}}, {"quantity": "the wurtzite phase's thickness coupling kt², in %", "methods_and_checks": ["DFT, for one domain at 0 K, from structures that the learned potential PET-MAD proposed. Each functional has its own relaxations. Against measurements, the coupling of stress-free cells in r²SCAN+rVV10 had errors of −4 to +94% (7 values) in AlN and its alloys."], "members": [{"member": "Mg", "r²SCAN+rVV10": 6.8, "r²SCAN": 6.3, "PBEsol": 7.4, "LDA": 7.9}, {"member": "Ca", "r²SCAN+rVV10": 3.6, "r²SCAN": 2.5, "PBEsol": 4.8, "LDA": 5.8}, {"member": "Zn", "r²SCAN+rVV10": 4.1, "r²SCAN": 3.8, "PBEsol": 4.6, "LDA": 4.9}], "agreement": {"margin": 0.15, "all methods": {"on_each_member's_sign": {"agree": 3, "disagree": 0}, "on_each_pair's_order": {"agree": 2, "disagree": 1}}, "r²SCAN against r²SCAN+rVV10": {"on_each_member's_sign": {"agree": 3, "disagree": 0}, "on_each_pair's_order": {"agree": 3, "disagree": 0}, "mean_difference": -0.633, "mean_absolute_difference_as_percent_of_the_mean_size": 13.1, "mean_absolute_difference_in_changes_between_members_as_percent_of_their_mean_size": 25.0}, "PBEsol against r²SCAN+rVV10": {"on_each_member's_sign": {"agree": 3, "disagree": 0}, "on_each_pair's_order": {"agree": 2, "disagree": 1}, "mean_difference": 0.767, "mean_absolute_difference_as_percent_of_the_mean_size": 15.9, "mean_absolute_difference_in_changes_between_members_as_percent_of_their_mean_size": 21.9}, "LDA against r²SCAN+rVV10": {"on_each_member's_sign": {"agree": 3, "disagree": 0}, "on_each_pair's_order": {"agree": 2, "disagree": 1}, "mean_difference": 1.37, "mean_absolute_difference_as_percent_of_the_mean_size": 28.3, "mean_absolute_difference_in_changes_between_members_as_percent_of_their_mean_size": 43.7}}}, {"quantity": "the wurtzite phase's C33, in GPa", "methods_and_checks": ["DFT, for one domain at 0 K, from structures that the learned potential PET-MAD proposed. Each functional has its own relaxations. Against measurements, the stiffness of stress-free cells in r²SCAN+rVV10 had errors of −16 to +14% (19 values) in AlN and its alloys."], "members": [{"member": "Mg", "r²SCAN+rVV10": 348.0, "r²SCAN": 347.0, "PBEsol": 321.0, "LDA": 336.0}, {"member": "Ca", "r²SCAN+rVV10": 297.0, "r²SCAN": 290.0, "PBEsol": 276.0, "LDA": 292.0}, {"member": "Zn", "r²SCAN+rVV10": 389.0, "r²SCAN": 387.0, "PBEsol": 362.0, "LDA": 383.0}], "agreement": {"margin": 1.5, "all methods": {"on_each_member's_sign": {"agree": 3, "disagree": 0}, "on_each_pair's_order": {"agree": 3, "disagree": 0}}, "r²SCAN against r²SCAN+rVV10": {"on_each_member's_sign": {"agree": 3, "disagree": 0}, "on_each_pair's_order": {"agree": 3, "disagree": 0}, "mean_difference": -3.33, "mean_absolute_difference_as_percent_of_the_mean_size": 1.0, "mean_absolute_difference_in_changes_between_members_as_percent_of_their_mean_size": 6.5}, "PBEsol against r²SCAN+rVV10": {"on_each_member's_sign": {"agree": 3, "disagree": 0}, "on_each_pair's_order": {"agree": 3, "disagree": 0}, "mean_difference": -25.0, "mean_absolute_difference_as_percent_of_the_mean_size": 7.3, "mean_absolute_difference_in_changes_between_members_as_percent_of_their_mean_size": 6.5}, "LDA against r²SCAN+rVV10": {"on_each_member's_sign": {"agree": 3, "disagree": 0}, "on_each_pair's_order": {"agree": 3, "disagree": 0}, "mean_difference": -7.67, "mean_absolute_difference_as_percent_of_the_mean_size": 2.2, "mean_absolute_difference_in_changes_between_members_as_percent_of_their_mean_size": 7.6}}}]}